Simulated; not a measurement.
{"formula": "HfS3", "space_group": "P2_1/m", "property": "self-trapping of a carrier as a small polaron", "of": {"carrier": "hole"}, "method": {"name": "r²SCAN+rVV10 supercell at one k-point, searched from several distortions in PBEsol, with the carrier's self-interaction avoided by taking its energy from an orbital of the distorted, neutral cell and its forces from a run with a twentieth of it, and corrected for the cell's size", "program": "VASP 6.6.1, with our DFT code for the permittivities, and pydefect 0.10.1 for the correction", "known_error": "In 34 cases in oxides and halides, of which only three were free holes, it agreed with measurement on whether a carrier traps itself."}, "notes": ["The values leave out spin–orbit coupling.", "The remaining notes are on the crystal's structure and ground state.", "The gap in r²SCAN+rVV10 is typically 20 to 30% too narrow, by our tests."], "caution": "Some of these results are doubtful; see the notes after them.", "values": {"trapping_energy_eV": 0.0}, "structure": {"cell": {"a": 5.104, "b": 3.596, "c": 8.987, "beta": 97.43}, "sites": [["Hf", "2e", 0.2149, 0.25, 0.3453], ["S", "2e", 0.0302, 0.25, 0.8277], ["S", "2e", 0.6233, 0.25, 0.8301], ["S", "2e", 0.7377, 0.25, 0.4466]], "relaxed_in": "r²SCAN+rVV10", "starting_structure": "a calculated one from the Materials Project"}, "ground_state": {"method": "r²SCAN+rVV10", "program": "our DFT code", "energy_above_hull_meV_per_atom": 0, "magnetic_order": "none"}, "notes_on_the_results": {"notes": ["The supercell has 48 atoms, and its images lie 9.7 Å apart. In that cell, at one k-point, VASP relaxed six starting distortions with PBEsol, and then with r²SCAN+rVV10 the lowest that stayed localised and the likeliest that didn't. In r²SCAN+rVV10, at that k-point, the undistorted cell's highest filled orbital is 78% on S and 22% on Hf, counting only what lies within spheres about the atoms.", "No self-trapped hole was found. Held on and around one S (one with 2 Hf and 1 S neighbours), it costs 0.09 eV more than a free hole at the valence-band top, and is on the verge of spreading out. So the trapping energy is given as 0, though that cost is within this method's error. A large polaron, wider than the cell, isn't ruled out.", "A starting distortion around a single atom was calculated for S, and for no other element. A lower state may have been missed, since the starting structures covered not the site of Hf."]}, "run_times": {"this_property": ["Our DFT code, r²SCAN single point, 2 runs (8 atoms): 3 s (60 k-points) and 7 s (252 k-points) on 4 vCPUs (AMD EPYC).", "Our DFT code, r²SCAN single point with band energies, 3 runs (8 atoms, 60 k-points): from 4 s (bands at 11 k-points) to 8 s (bands at 126 k-points) on 4 vCPUs (AMD EPYC), summing to 17 s.", "Our DFT code, r²SCAN DFPT Γ-point phonons, permittivity and Born charges with their ground state (8 atoms, 96 k-points, 640-point k-mesh for the field's response in a reduced basis): 3.9 min on 16 vCPUs (AMD EPYC).", "pydefect, finite-size charge corrections, 5 runs: 2 to 4 s each on 4 vCPUs (Intel Xeon), summing to 14 s."]}}